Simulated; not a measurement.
{"formula": "Au2B2Se3S", "space_group": "C2", "property": "spin–orbit splittings at the band edges", "method": {"name": "r²SCAN with spin–orbit coupling", "program": "dft", "known_error": "In our tests on 11 semiconductors with no atom heavier than tellurium, r²SCAN's split-off energies were typically 5% under the measured ones (in Carrier and Wei, arXiv:cond-mat/0403409), while its gaps are usually too narrow, and its spin splittings have had only one test against measurement (Sakano et al., arXiv:1205.3005)."}, "notes": ["The bands, and so the gap, were made self-consistent with spin–orbit coupling, with no atom moved.", "Coordinates of k are in the reciprocal axes of the conventional cell.", "The remaining notes are on the crystal's structure and ground state.", "The gap in r²SCAN is typically 20 to 30% too narrow, by our tests."], "caution": "The crystal's structure or ground state is in some doubt; see the notes after the results.", "values": {"r²SCAN_gap_without_the_coupling_eV": 1.28, "r²SCAN_gap_with_the_coupling_eV": 1.2, "valence_top_at": "near k = (0.99, 0.31, 0)", "conduction_bottom_at": "Γ", "valence_spin_splitting_meV": 77, "conduction_spin_splitting_meV": 0, "conduction_spin_splitting_coefficient_α_eV_Å": 0.11}, "structure": {"cell": {"a": 10.797, "b": 5.687, "c": 5.507, "beta": 120.98}, "sites": [["Au", "4c", 0.1133, 0, 0.7947], ["B", "4c", 0.1219, 0.5025, 0.3771], ["Se", "2a", 0, 0.69, 0], ["Se", "4c", 0.2313, 0.2325, 0.3024], ["S", "2b", 0, 0.3539, 0.5]], "relaxed_in": "r²SCAN", "starting_structure": "a guess, made by putting other elements into a structure that a learned potential had relaxed, and scaling its cell"}, "ground_state": {"method": "r²SCAN", "program": "dft", "energy_above_hull_meV_per_atom": 235, "magnetic_order": "none"}, "notes_on_the_results": {"notes": ["Without the coupling, neither edge is a threefold level that lies clear of the other bands, so no split-off energy is given.", "Spins at the valence edge: the band's two branches lie 77 meV apart, with their spins along [0 1 0]. The edge is a valley away from the k-points at which time reversal makes them meet, so it has no linear coefficient. Of such points the band comes nearest to the edge at Γ, 28 meV lower, near which its branches part by 2αk, with α of 0.21 eV Å across [2 0 1] and 0.09 along it.", "Spins at the conduction edge: the band's two branches lie within 1 meV of each other. Near Γ they part by 2αk, with a linear coefficient α of 0.11 eV Å roughly along [1 0 3], 0.08 along [0 1 0], and 0.06 at right angles to both. The spins point towards the point or away from it, in a radial pattern, one way where k lies roughly along [1 0 1] and the other way where it lies across that. Their component along any one axis makes up at most 52% of their squared length, with each direction of k weighted by its splitting squared. Rashba's pattern makes up 3% of the spins' squared length, with the same weights.", "The remaining notes are on the crystal's structure and ground state.", "The crystal's relaxation moved far from the starting structure."]}, "run_times": {"this_property": ["r²SCAN+SOC single point with band energies (8 atoms, 4×4×4 k-mesh, with a search for the band edges over many further k-points): 25 s on 16 vCPUs (AMD EPYC)."]}}